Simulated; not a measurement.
{"material": "amorphous SiO₂/largely crystalline HfO₂ with an oxide layer of 50% W and 50% Yb, at 10.9×10¹⁴ cations/cm²", "family": "thinner and thicker dipole layers between amorphous silica and largely crystalline hafnia", "design": {"dopant": "Yb", "codopant": "W", "share": 50, "cations": 12}, "added_cations_1e14_per_cm2": {"W": 5.44, "Yb": 5.44}, "method": "Learned potentials made this structure. NEP89 quenched the two films, and PET-MAD relaxed them, and then, with every mass set to 25 u, melted the middle of the stack at 5000 K, held it at 3200 K for 4.5 ps, cooled it to 1400 K in 9 ps and then to 100 K, and relaxed it. r²SCAN in VASP at 420 eV (PAW, Γ point, dipole correction) then relaxed it for up to 12 steps, towards 0.12 eV/Å. Atoms tagged 0 stayed where the potentials put them, and those tagged 2 moved as one body. A threshold shift is the vacuum step of a blank, which is the same stack with a layer of HfO₂, less this stack's. The learned potential is poor for open 4f shells, so it melted Lu in place of Yb, and only the DFT relaxation tells the two apart. There Yb is trivalent, with its 4f electrons held in the core, so their levels are left out of the gap. Our DFT code has no PAW file of Eu, Gd or Yb with 4f in the core, so VASP calculated these cells. The undoped ones are our DFT code's. The blank's layer has as many cations as this one. What HSE06 adds to the blank is taken from a blank with eight. No cell was tested for whether bonds still join the silica to the hafnia.", "check_against_measurements": "At this dose the method failed its check. With La, Al and Y, mean shifts from the blank were 0.37 V off, where predicting no shift gives 0.29, though the three came out in the measured order. From the stack with no layer, which wasn't the check's zero, they were 0.20 V off. The measured values were interpolated or scaled from other doses, and the other elements and quantities are unchecked at this one. No measured shift was compared for W. No measured shift was compared for Yb.", "limits": "There is no silicon channel, gate metal or fixed charge, and the layer was put at the interface by hand. The potentials have no explicit long-range electrostatics. PET-MAD's energies favour large dipoles more than r²SCAN's do, so it probably exaggerates differences between layers. The slab's free faces can set its gap. The melt's height is fixed by an assumed volume for each oxide, which the added thickness mostly repeats.", "note": "This is one small glass. Its step scatters from glass to glass by 0.6 to 1.2 V, depending on the layer, so only the mean of many is a prediction. A state's shares are of its weight inside VASP's PAW spheres, and another division would give other shares.", "zero_of_the_shifts": "The blank only adds HfO₂ to HfO₂, which should shift nothing, yet its vacuum step lies 0.41 ± 0.05 V from that of the stack with no layer, for an unknown cause. So the zero of these shifts is unsure by about that much, and those from the blank were mostly more negative than the measured ones. This layer's mean shift is negative from the blank and positive from the stack with no layer, so the calculation doesn't show which way it moves a threshold.", "threshold_shift_of_all_cells_V": {"mean": -0.281, "standard_error": 0.092, "cells": 128, "mean_from_the_stack_with_no_layer": 0.129}, "r2SCAN": {"vacuum_step_hafnia_less_silica_eV": -1.066, "slab_gap_eV": 2.261, "highest_filled_state_shares": {"O": 0.95, "Si": 0.0, "Hf": 0.05, "W": 0.0, "Yb": 0.0}, "lowest_empty_state_shares": {"O": 0.19, "Si": 0.01, "Hf": 0.02, "W": 0.76, "Yb": 0.02}, "threshold_shift_V": -0.651, "largest_force_left_eV_per_angstrom": 0.117, "dopants": {"W": {"effective_coordination_number": 4.83, "oxygen_bond_angstrom": 1.859, "share_of_its_oxygens_on_Si": 0.15, "share_of_its_oxygens_on_Hf": 0.27}, "Yb": {"effective_coordination_number": 5.03, "oxygen_bond_angstrom": 2.181, "share_of_its_oxygens_on_Si": 0.24, "share_of_its_oxygens_on_Hf": 0.36}}, "Si_O_Si_bridges": 43, "oxygens_on_one_Si": 10, "O_O_bonds": 0}, "structure_from_the_learned_potentials": {"cell_angstrom": [10.5, 10.5, 31.0], "elements": "O O Si O O O O O O Si Si Si Si O O Si O Si O O O Si Si O O Si O O Si O O O O Si O Si Si O O Si O O O O O O O O Si O O O Si O O O O Si Si Si Si O Si Si O O O O O Si O O Hf O O Hf O Hf Hf O O O Hf Hf O O Hf O Hf O Hf O O O Hf O Hf O O O O O Hf O O O O O O O O O O O O O O O O Hf O O Hf Hf O O O Hf O O Hf Hf O O O Hf O O Hf Hf O Hf Hf Hf O W O O O O O O O Yb O O O W O O Yb O Yb O W O O O W O W O Yb Yb O O O Yb W O O O O", "tags": "110010010100100011101110111010101001111001101001011001010110000100111010212121212121211122222212111112212222111211112111111211222211222212212122111111111111111111111111111111111111111", "positions_angstrom": [[9.726, 4.559, 11.243], [4.352, 8.479, 9.681], [0.344, 5.976, 5.996], [9.718, 9.804, 5.185], [3.826, 3.868, 10.224], [4.152, 6.838, 7.683], [7.251, 0.693, 5.069], [2.347, 1.932, 9.626], [0.529, 8.757, 7.304], [8.338, 10.141, 10.512], [0.458, 9.596, 8.676], [3.5, 6.407, 6.256], [6.663, 4.917, 11.696], [6.832, 5.11, 6.546], [0.654, 3.058, 7.728], [5.507, 4.121, 6.415], [7.004, 10.057, 9.561], [0.987, 7.837, 10.956], [8.321, 5.546, 9.028], [6.113, 8.684, 7.689], [1.62, 3.572, 11.612], [5.271, 3.652, 9.535], [9.046, 5.811, 10.478], [4.323, 5.068, 5.799], [2.506, 7.254, 11.245], [3.321, 0.451, 12.709], [5.549, 5.121, 12.88], [5.189, 3.599, 7.923], [0.898, 2.047, 8.937], [5.562, 2.706, 5.543], [7.814, 6.086, 11.562], [8.28, 10.356, 7.272], [8.298, 1.221, 10.9], [6.818, 10.139, 7.956], [4.544, 0.043, 5.153], [2.854, 2.81, 10.898], [5.339, 4.639, 14.414], [8.162, 9.305, 11.934], [9.566, 9.607, 9.612], [5.759, 1.071, 5.706], [3.595, 9.379, 7.303], [4.998, 8.016, 12.166], [5.97, 2.285, 10.058], [9.48, 6.137, 6.926], [5.113, 3.106, 14.763], [8.721, 3.647, 7.276], [3.735, 7.748, 5.294], [1.412, 8.867, 9.738], [0.486, 8.895, 5.669], [10.351, 2.397, 10.078], [10.282, 6.864, 10.368], [1.92, 6.02, 6.474], [4.563, 8.34, 8.107], [7.257, 3.418, 11.996], [1.916, 9.595, 5.224], [6.035, 4.915, 10.2], [0.292, 7.362, 5.1], [3.773, 8.301, 11.183], [6.908, 1.939, 11.368], [8.717, 0.44, 5.801], [3.476, 9.358, 5.675], [0.119, 4.393, 5.517], [10.071, 3.192, 6.512], [0.032, 3.211, 11.444], [9.642, 1.796, 5.799], [0.574, 0.648, 8.299], [3.194, 9.787, 11.64], [3.587, 1.879, 12.0], [6.21, 0.908, 12.368], [8.234, 5.179, 7.413], [0.439, 8.433, 12.34], [5.866, 0.78, 7.302], [6.532, 6.008, 24.404], [9.81, 4.816, 16.91], [4.783, 7.122, 24.113], [6.208, 7.316, 19.766], [6.531, 4.635, 25.876], [4.701, 4.774, 21.758], [1.285, 3.345, 25.504], [6.218, 8.396, 21.514], [3.034, 4.636, 25.875], [6.532, 0.284, 22.321], [8.284, 8.595, 25.5], [2.968, 1.987, 20.672], [1.286, 9.85, 23.918], [0.74, 3.091, 20.88], [8.262, 4.783, 21.386], [3.097, 3.454, 22.019], [3.032, 6.008, 24.402], [3.033, 9.885, 25.876], [10.033, 0.762, 24.4], [10.033, 4.638, 25.877], [3.034, 2.195, 25.931], [6.534, 7.444, 25.929], [1.225, 9.735, 21.77], [1.285, 4.599, 23.92], [10.153, 7.068, 20.406], [3.041, 5.962, 22.24], [6.826, 5.054, 19.689], [3.549, 0.674, 17.293], [10.373, 7.238, 18.243], [8.282, 4.6, 23.922], [8.284, 3.344, 25.504], [10.208, 0.653, 22.248], [10.033, 2.196, 25.928], [3.032, 7.444, 25.927], [4.783, 1.873, 24.114], [10.033, 7.447, 25.928], [8.171, 7.463, 20.422], [1.495, 5.763, 20.179], [9.991, 8.518, 21.949], [8.282, 9.849, 23.916], [0.749, 3.421, 14.578], [8.356, 2.89, 21.112], [1.22, 8.385, 20.181], [2.934, 0.626, 22.29], [8.283, 7.124, 24.113], [4.595, 6.127, 20.239], [10.05, 5.716, 22.201], [1.544, 1.127, 17.984], [3.043, 8.623, 21.946], [4.524, 0.753, 20.308], [9.697, 1.568, 20.489], [6.533, 0.759, 24.404], [2.429, 2.693, 18.847], [4.487, 8.679, 19.73], [10.032, 9.888, 25.87], [1.284, 8.595, 25.5], [4.783, 9.846, 23.919], [1.285, 1.876, 24.113], [8.07, 9.37, 21.782], [1.386, 4.632, 21.881], [4.784, 4.597, 23.918], [6.534, 2.194, 25.93], [6.534, 9.886, 25.875], [4.784, 8.592, 25.503], [4.93, 3.392, 20.241], [8.283, 1.875, 24.113], [3.033, 0.759, 24.404], [2.963, 7.358, 20.389], [1.283, 7.124, 24.112], [4.755, 9.858, 21.785], [10.032, 6.01, 24.404], [4.784, 3.344, 25.502], [6.647, 5.251, 15.174], [7.416, 9.04, 16.586], [4.086, 5.451, 15.159], [7.298, 4.19, 17.347], [4.999, 6.735, 17.546], [4.527, 4.276, 17.632], [2.024, 4.842, 17.151], [1.236, 9.618, 17.508], [1.092, 1.398, 16.011], [6.22, 9.433, 12.98], [2.262, 6.987, 15.807], [1.849, 0.717, 13.448], [8.859, 9.854, 16.904], [8.179, 5.443, 16.206], [9.472, 5.171, 19.809], [1.426, 0.563, 20.1], [5.127, 10.413, 18.496], [6.681, 8.757, 18.31], [4.685, 1.276, 15.597], [10.299, 2.077, 18.554], [1.044, 7.936, 17.11], [0.028, 7.891, 15.585], [6.524, 5.532, 22.246], [6.092, 2.005, 18.29], [0.503, 1.607, 14.278], [9.131, 5.711, 14.682], [3.546, 5.941, 16.884], [7.921, 7.082, 16.865], [9.519, 8.863, 13.704], [0.558, 4.148, 18.731], [2.6, 7.237, 18.125], [10.141, 2.259, 12.682], [4.287, 0.048, 13.95], [0.682, 5.316, 15.313], [5.915, 3.742, 18.624], [8.512, 10.479, 20.241], [7.459, 8.697, 14.734], [6.144, 10.374, 16.369], [9.685, 0.381, 14.402]]}, "structure_after_r2SCAN": {"cell_angstrom": [10.5, 10.5, 31.0], "elements": "O O Si O O O O O O Si Si Si Si O O Si O Si O O O Si Si O O Si O O Si O O O O Si O Si Si O O Si O O O O O O O O Si O O O Si O O O O Si Si Si Si O Si Si O O O O O Si O O Hf O O Hf O Hf Hf O O O Hf Hf O O Hf O Hf O Hf O O O Hf O Hf O O O O O Hf O O O O O O O O O O O O O O O O Hf O O Hf Hf O O O Hf O O Hf Hf O O O Hf O O Hf Hf O Hf Hf Hf O W O O O O O O O Yb O O O W O O Yb O Yb O W O O O W O W O Yb Yb O O O Yb W O O O O", "tags": "110010010100100011101110111010101001111001101001011001010110000100111010212121212121211122222212111112212222111211112111111211222211222212212122111111111111111111111111111111111111111", "positions_angstrom": [[9.791, 4.649, 11.025], [4.36, 8.506, 9.68], [0.344, 5.976, 5.996], [9.718, 9.804, 5.185], [3.841, 4.022, 10.185], [4.152, 6.838, 7.683], [7.251, 0.693, 5.069], [2.43, 2.016, 9.532], [0.529, 8.757, 7.304], [8.346, 10.26, 10.482], [0.458, 9.596, 8.676], [3.5, 6.407, 6.256], [6.72, 5.1, 11.589], [6.832, 5.11, 6.546], [0.654, 3.058, 7.728], [5.507, 4.121, 6.415], [7.003, 10.109, 9.56], [1.031, 7.928, 10.952], [8.32, 5.638, 8.984], [6.113, 8.684, 7.689], [1.654, 3.628, 11.545], [5.29, 3.746, 9.524], [9.097, 5.942, 10.385], [4.323, 5.068, 5.799], [2.537, 7.342, 11.289], [3.296, 0.588, 12.622], [5.598, 5.381, 12.73], [5.189, 3.599, 7.923], [0.946, 2.042, 8.913], [5.562, 2.706, 5.543], [7.891, 6.24, 11.47], [8.28, 10.356, 7.272], [8.284, 1.353, 10.82], [6.818, 10.139, 7.956], [4.544, 0.043, 5.153], [2.9, 2.908, 10.809], [5.43, 4.987, 14.286], [8.181, 9.498, 11.933], [9.574, 9.657, 9.62], [5.759, 1.071, 5.706], [3.595, 9.379, 7.303], [5.016, 8.215, 12.194], [5.961, 2.4, 10.127], [9.48, 6.137, 6.926], [5.121, 3.475, 14.645], [8.721, 3.647, 7.276], [3.735, 7.748, 5.294], [1.462, 8.925, 9.718], [0.486, 8.895, 5.669], [10.441, 2.343, 10.106], [10.337, 6.983, 10.319], [1.92, 6.02, 6.474], [4.563, 8.34, 8.107], [7.332, 3.624, 11.947], [1.916, 9.595, 5.224], [6.077, 5.035, 10.101], [0.292, 7.362, 5.1], [3.792, 8.409, 11.19], [6.965, 2.118, 11.403], [8.717, 0.44, 5.801], [3.476, 9.358, 5.675], [0.119, 4.393, 5.517], [10.071, 3.192, 6.512], [0.06, 3.32, 11.36], [9.642, 1.796, 5.799], [0.574, 0.648, 8.299], [3.159, 9.899, 11.579], [3.667, 1.976, 11.885], [6.343, 1.174, 12.535], [8.234, 5.179, 7.413], [0.464, 8.558, 12.309], [5.866, 0.78, 7.302], [6.554, 6.533, 24.155], [9.973, 5.226, 16.676], [4.805, 7.647, 23.864], [6.256, 7.762, 19.604], [6.552, 5.16, 25.627], [4.735, 5.28, 21.548], [1.306, 3.87, 25.255], [6.278, 8.914, 21.31], [3.056, 5.16, 25.626], [6.557, 0.796, 22.079], [8.305, 9.12, 25.251], [2.987, 2.476, 20.486], [1.307, 10.375, 23.669], [0.792, 3.568, 20.676], [8.302, 5.316, 21.137], [3.13, 3.986, 21.763], [3.053, 6.533, 24.153], [3.054, 10.41, 25.627], [10.055, 1.287, 24.151], [10.054, 5.163, 25.628], [3.055, 2.72, 25.682], [6.555, 7.969, 25.68], [1.251, 10.236, 21.55], [1.306, 5.124, 23.672], [10.199, 7.566, 20.182], [3.06, 6.471, 22.022], [6.903, 5.608, 19.481], [3.653, 1.126, 17.129], [10.491, 7.685, 18.051], [8.303, 5.125, 23.672], [8.305, 3.869, 25.255], [10.227, 1.168, 22.008], [10.055, 2.721, 25.679], [3.054, 7.969, 25.678], [4.805, 2.398, 23.865], [10.055, 7.972, 25.679], [8.219, 7.921, 20.233], [1.547, 6.261, 19.969], [10.025, 9.04, 21.712], [8.303, 10.374, 23.667], [0.842, 3.835, 14.338], [8.394, 3.428, 20.814], [1.276, 8.876, 19.984], [2.954, 1.138, 22.074], [8.304, 7.649, 23.864], [4.619, 6.616, 20.049], [10.091, 6.236, 21.971], [1.643, 1.588, 17.823], [3.074, 9.144, 21.745], [4.53, 1.246, 20.1], [9.734, 2.084, 20.249], [6.554, 1.284, 24.155], [2.506, 3.172, 18.654], [4.54, 9.165, 19.561], [10.054, 10.413, 25.621], [1.306, 9.12, 25.251], [4.804, 10.371, 23.67], [1.306, 2.401, 23.864], [8.115, 9.889, 21.557], [1.413, 5.137, 21.646], [4.806, 5.122, 23.67], [6.555, 2.719, 25.681], [6.555, 10.41, 25.626], [4.805, 9.117, 25.254], [5.063, 3.892, 20.076], [8.304, 2.4, 23.864], [3.054, 1.284, 24.156], [3.012, 7.858, 20.215], [1.304, 7.649, 23.863], [4.795, 10.349, 21.561], [10.054, 6.535, 24.156], [4.806, 3.868, 25.253], [6.804, 5.538, 14.982], [7.503, 9.434, 16.481], [4.242, 5.904, 14.989], [7.486, 4.603, 17.234], [5.141, 7.216, 17.383], [4.668, 4.73, 17.453], [2.141, 5.308, 16.939], [1.339, 10.093, 17.295], [1.248, 1.914, 15.882], [6.246, 9.645, 12.986], [2.449, 7.473, 15.619], [1.843, 0.985, 13.324], [8.967, 10.239, 16.8], [8.316, 5.844, 16.016], [9.559, 5.662, 19.594], [1.47, 1.042, 19.897], [5.224, 10.904, 18.332], [6.755, 9.21, 18.191], [4.735, 1.601, 15.365], [10.39, 2.558, 18.342], [1.191, 8.386, 16.933], [0.18, 8.268, 15.405], [6.55, 6.064, 22.003], [6.213, 2.432, 18.152], [0.561, 1.978, 14.178], [9.277, 6.208, 14.501], [3.688, 6.406, 16.713], [8.004, 7.465, 16.739], [9.589, 9.169, 13.65], [0.647, 4.629, 18.516], [2.717, 7.684, 17.965], [10.039, 2.52, 12.65], [4.269, 0.209, 13.858], [0.842, 5.748, 15.08], [6.056, 4.186, 18.463], [8.558, 10.99, 20.013], [7.555, 8.998, 14.643], [6.234, 10.775, 16.189], [9.805, 0.7, 14.41]]}, "run_times": ["melt and quench of 2 cells with the learned potential PET-MAD, 64 runs (183 atoms): 2,363 to 5,221 s each on 4 vCPUs (AMD EPYC, Intel Xeon).", "r²SCAN relaxation in VASP, 128 runs (183 atoms): 1,918 to 6,652 s each on 16 vCPUs (AMD EPYC, Intel Xeon).", "HSE06 single point in VASP, 4 runs (183 atoms): 1,917 to 3,871 s each on 16 vCPUs (AMD EPYC)."]}